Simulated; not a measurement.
{"formula": "Rb2Zn3S4", "space_group": "Ibam", "property": "Seebeck coefficient against doping and temperature", "of": {"carriers": "holes"}, "method": {"name": "Boltzmann equation at a constant relaxation time, on r²SCAN's bands with spin–orbit coupling", "program": "The DFT code and BoltzTraP2 26.3.1", "known_error": "In our only tests with gaps over 1 eV in r²SCAN, on three oxides and TiCoSb, whose gaps reach 2.2 eV, it fell short of all 14 measured coefficients, typically by a third. Our checks add no k-points between the lines that a note describes, so a value can occasionally be off by several times what they show, above all where many bands cross near an edge, as in a supercell."}, "notes": ["Each mass is that of one parabolic band with as many holes and the same conductivity or Seebeck coefficient.", "The values without an axis are for grains of all orientations side by side.", "While one sign of carrier conducts, the coefficient depends on how the relaxation time changes with energy, and not on its length. The second set of values has scattering in proportion to the density of states, which in doped crystals missed measurements by more, nearly always falling short, and sometimes had the wrong sign.", "The highest power factor is sought among the dopings of 10¹⁷ to 10²¹ per cm³ that give the coefficient the carriers' own sign, and leave the Fermi level within 0.5 eV of the gap.", "Doping only moves the Fermi level in the static crystal's bands, which is crude at 10²¹ per cm³. Phonon drag and polarons are left out, and whether the crystal can be so doped or so heated isn't calculated.", "The remaining notes are on the crystal's structure and ground state.", "The gap in r²SCAN is typically 20 to 30% too narrow, by our tests."], "values": {"net_doping_per_cm3": [1e+18, 1e+19, 1e+20, 1e+21], "seebeck_coefficient_microvolt_per_K": {"300 K": [708, 510, 315, 137], "600 K": [789, 590, 392, 198], "900 K": [823, 624, 426, 228]}, "seebeck_coefficient_with_scattering_by_density_of_states_microvolt_per_K": {"300 K": [607, 411, 231, 109], "600 K": [743, 545, 350, 173], "900 K": [794, 596, 399, 207]}, "seebeck_coefficient_by_axis_microvolt_per_K": {"a": {"300 K": [717, 519, 324, 145], "600 K": [791, 593, 394, 198], "900 K": [817, 618, 420, 220]}, "b": {"300 K": [null, null, null, null], "600 K": [null, null, null, null], "900 K": [null, null, null, null]}, "c": {"300 K": [null, null, null, null], "600 K": [null, null, null, null], "900 K": [null, null, null, null]}}, "conductivity_over_relaxation_time_1e18_per_ohm_m_s": {"300 K": [null, null, null, null], "600 K": [null, null, null, null], "900 K": [null, null, null, null]}, "conductivity_over_relaxation_time_by_axis_1e18_per_ohm_m_s": {"a": {"300 K": [0.015, 0.15, 1.5, 15], "600 K": [0.015, 0.15, 1.5, 15], "900 K": [0.014, 0.14, 1.4, 13]}, "b": {"300 K": [null, null, null, null], "600 K": [null, null, null, null], "900 K": [null, null, null, null]}, "c": {"300 K": [null, null, null, null], "600 K": [null, null, null, null], "900 K": [null, null, null, null]}}, "fermi_level_below_the_valence_band_top_eV": {"300 K": [-0.13, -0.07, -0.01, 0.07], "600 K": [-0.34, -0.22, -0.1, 0.04], "900 K": [-0.56, -0.38, -0.2, 0.0]}, "conductivity_mass_in_electron_masses": {"300 K": [null, null, null, null], "600 K": [null, null, null, null], "900 K": [null, null, null, null]}, "seebeck_mass_in_electron_masses": {"300 K": [5.2, 5.3, 5.3, 5.4], "600 K": [4.9, 4.9, 4.9, 4.7], "900 K": [4.3, 4.3, 4.2, 4.1]}, "highest_power_factor_over_relaxation_time_1e10_W_per_m_K2_s": {"300 K": null, "600 K": null, "900 K": null}, "doping_at_that_power_factor_per_cm3": {"300 K": null, "600 K": null, "900 K": null}, "seebeck_coefficient_at_that_power_factor_microvolt_per_K": {"300 K": null, "600 K": null, "900 K": null}, "gap_of_these_bands_eV": 3.27}, "structure": {"cell": {"a": 5.747, "b": 11.108, "c": 13.54}, "sites": [["Rb", "8j", 0.2337, 0.379, 0], ["Zn", "4a", 0, 0, 0.25], ["Zn", "8g", 0, 0.2754, 0.25], ["S", "16k", 0.2218, 0.1326, 0.1517]], "relaxed_in": "r²SCAN", "starting_structure": "a calculated one from the Materials Project"}, "ground_state": {"method": "r²SCAN", "program": "dft", "energy_above_hull_meV_per_atom": 0, "magnetic_order": "none"}, "notes_on_the_results": {"notes": ["The bands have a gap of 3.27 eV, against a gap of 3.29 eV without spin–orbit coupling.", "Within 0.3 eV of their top, the valence bands have maxima at Γ (one valley), at Γ (one valley, 0.03 eV lower), at Γ (one valley, 0.09 eV lower), at a point near k = (0, 0.69, 0) (2 valleys, 0.16 eV lower) and further off at other points. Here k is in the reciprocal axes of the conventional cell. Valleys with a barrier of under 15 meV between them count as one. Where two bands cross, the interpolation can make the crossing look like a valley.", "The sums count the calculated bands' states within 1.2 eV of the band edges, with BoltzTraP2's limit on the Fermi function's argument (fd._FD_XMAX) set to 60. For the second set, our script finds the mean squared velocity at each energy in bins of 0.005 meV, on up to eight randomly shifted k-meshes.", "BoltzTraP2 interpolated the bands from 1,536 k-points that symmetry leaves distinct, and misses further points near the edges by about 4 meV. The crystal's lattice planes lie up to 8.6 Å apart, so each k-point near a band edge was put on a line of 16 across the zone, at right angles to those planes. As a check, the sums were repeated with lines of half as many, with other random shifts. That changes the given tables of Seebeck coefficients and conductivities by 5% or less, with a coefficient's size taken as at least 86 μV/K and at most 500. Any that it changes by over 5%, or doesn't give, is null, as is an axis's coefficient wherever its conductivity is. So is any mass or power factor that rests on one, or itself changes by over 10%, or whose best doping isn't settled."]}, "run_times": {"this_property": ["r²SCAN+SOC single point with band energies, 3 runs (18 atoms, 24 k-points): from 38 s (bands at 30 k-points) to 2.3 min (bands at 108 k-points) on 16 vCPUs, summing to 3.7 min.", "r²SCAN+SOC single point with band energies, 6 runs (18 atoms, 24 k-points): from 2.3 min to 2.8 min (both of those: bands at 234 k-points) on 16 vCPUs (Intel Xeon), summing to 15 min.", "BoltzTraP2, band interpolation and Boltzmann transport, 2 runs (18 atoms, 16 bands): 18 s (752 irreducible k-points) and 30 s (1,536 irreducible k-points) on 4 vCPUs (AMD EPYC).", "BoltzTraP2, band interpolation and search for valleys (18 atoms, 16 bands, 137 irreducible k-points): 3 s on 4 vCPUs (AMD EPYC).", "Together these used 5.1 vCPU-hours."]}}